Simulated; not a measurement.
{"formula": "CaScZn4", "space_group": "F-43m", "property": "relaxed structure and formation energy", "method": {"name": "r²SCAN", "program": "dft", "known_error": "On alloys and other crystals with few anions or none in our tests, it missed measured formation enthalpies by 0.05 eV per atom and volumes by 1.5% on average. Its competing phases and elements may have used any of our builds. Put on one zero, their energies agreed within 0.13 meV per atom in nine of ten, but about one magnetic run in fifty ended in another state."}, "notes": ["A learned potential took the relaxation's first steps, and DFT finished it. No distortion of lower symmetry was looked for, except any that an order of spins or orbitals brings, so the crystal may be unstable against one.", "The hull is built from a list of measured and predicted phases of these elements, in the same method. Most of those were relaxed by a learned potential and then loosely by DFT, which in a few left the potential's cell as it was.", "In our tests the cohesive energies of 22 transition metals missed by 0.4 eV per atom on average, and a compound carries its elements' errors in proportion.", "The states at the Fermi level are averaged over about 0.1 eV.", "The formation energy is relative to fcc Ca, hcp Sc (ferromagnetic in r²SCAN, unlike the real metal; the moments lower that metal by about 40 meV per Sc atom) and hcp Zn.", "Our list of phases has no other structure of this formula, so none was compared."], "structure": {"cell": {"a": 7.541}, "sites": [["Ca", "4a", 0, 0, 0], ["Sc", "4c", 0.25, 0.25, 0.25], ["Zn", "16e", 0.624, 0.624, 0.624]], "relaxed_in": "r²SCAN", "before_relaxation": {"source": "a calculated one from the Alexandria database", "space_group": "F-43m", "cell": {"a": 7.622}, "sites": [["Ca", "4a", 0, 0, 0], ["Sc", "4c", 0.25, 0.25, 0.25], ["Zn", "16e", 0.624, 0.624, 0.624]]}}, "values": {"formation_energy_eV_per_atom": -0.301, "energy_above_hull_meV_per_atom": 62, "cohesive_energy_eV_per_atom": 2.3, "band_gap_eV": 0.0, "states_at_fermi_level_per_eV_per_atom": 0.45, "unenhanced_sommerfeld_coefficient_mJ_per_K2_per_mol_of_atoms": 1.05, "density_g_per_cm3": 5.37, "volume_Å3_per_atom": 17.86, "magnetic_order": "none", "dimensions_of_bonding": 3, "is_polar": false, "nearest_neighbours_Å": {"Zn–Zn": 2.65, "Sc–Zn": 3.12, "Ca–Zn": 3.13}, "neighbours": {"Ca": "12 Zn at 3.13 Å and 4 Sc at 3.27 Å", "Sc": "12 Zn at 3.12 Å and 4 Ca at 3.27 Å", "Zn": "6 Zn (3 at 2.65 and 3 at 2.69 Å), 3 Sc at 3.12 Å and 3 Ca at 3.13 Å [icosahedron]"}, "lowest_mixture_of_other_formulas": [{"formula": "CaZn2", "space_group": "Imma", "share_of_atoms": 0.5, "formation_energy_eV_per_atom": -0.318, "structure_is_from": "the Materials Project"}, {"formula": "ScZn2", "space_group": "P6/mmm", "share_of_atoms": 0.5, "formation_energy_eV_per_atom": -0.407, "structure_is_by_analogy": true}], "energy_above_that_mixture_meV_per_atom": 62}, "notes_on_the_results": {"notes": ["No lower state came from starting with parallel or opposed spins."]}, "run_times": {"relaxation_and_ground_state": ["The learned potential PET-MAD, first guess at the structure, which DFT may not use (6 atoms): 11 s on 4 vCPUs (Intel Xeon).", "r²SCAN single point, 10 runs: from 5 s (6 atoms, 7×7×7 k-mesh, light settings) to 37 s (12 atoms, 256 k-points, spin-polarised, light settings) on 4 vCPUs (Intel Xeon), summing to 2.3 min.", "r²SCAN relaxation (6 atoms, 7×7×7 k-mesh, 4 steps): 13 s on 4 vCPUs (Intel Xeon).", "r²SCAN single point with band energies (6 atoms, 432 k-points, bands at 83 k-points): 19 s on 4 vCPUs (Intel Xeon).", "Together these used 12 vCPU-minutes."]}}